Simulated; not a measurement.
{"formula": "CdZn4S5", "space_group": "P3m1", "property": "effective masses", "method": {"name": "r²SCAN without spin–orbit coupling or phonons, as the bare bands' conductivity masses, averaged over each edge's carriers at 300 K", "program": "The DFT code and BoltzTraP2 26.3.1", "known_error": "In our tests against HSE06 with spin–orbit coupling, r²SCAN's mean masses were 8% off for the electrons of 12 semiconductors and 13% off for the holes of nine, which were mostly too light."}, "notes": ["A carrier's mass is the harmonic mean over directions.", "The distance to the next band is the least at one k-point, among the states within 0.1 eV of the edge.", "Spin–orbit coupling splits a degenerate valence top, and can make the holes' density-of-states mass lighter.", "Values are capped at 50 mₑ. A heavier mass is only rough, and the interpolation's noise can make it far too light.", "The remaining notes are on the crystal's structure and ground state.", "The gap in r²SCAN is typically 20 to 30% too narrow, by our tests."], "structure": {"cell": {"a": 3.864, "c": 31.972}, "sites": [["Cd", "1a", 0, 0, 0], ["Cd", "1a", 0, 0, 0.2094], ["Zn", "1a", 0, 0, 0.4092], ["Zn", "1a", 0, 0, 0.6029], ["Zn", "1a", 0, 0, 0.7966], ["Zn", "1b", "1/3", "2/3", 0.1027], ["Zn", "1b", "1/3", "2/3", 0.3123], ["Zn", "1b", "1/3", "2/3", 0.506], ["Zn", "1b", "1/3", "2/3", 0.6998], ["Zn", "1b", "1/3", "2/3", 0.8932], ["S", "1a", 0, 0, 0.0791], ["S", "1a", 0, 0, 0.2885], ["S", "1a", 0, 0, 0.4822], ["S", "1a", 0, 0, 0.676], ["S", "1a", 0, 0, 0.8697], ["S", "1b", "1/3", "2/3", 0.1754], ["S", "1b", "1/3", "2/3", 0.3854], ["S", "1b", "1/3", "2/3", 0.5791], ["S", "1b", "1/3", "2/3", 0.7728], ["S", "1b", "1/3", "2/3", 0.9659]], "relaxed_in": "r²SCAN", "starting_structure": "a calculated one from the Materials Project"}, "values": {"electron_mass_mₑ": 0.28, "electron_masses_by_direction_mₑ": {"in the ab plane": 0.23, "along c": 0.46}, "electron_density_of_states_mass_mₑ": 0.25, "effective_density_of_conduction_states_at_300_K_per_cm3": 3.2e+18, "conduction_bottom_at": "Γ", "distance_to_the_next_conduction_band_eV": 0.42, "hole_mass_mₑ": 1.4, "hole_masses_by_direction_mₑ": {"in the ab plane": 0.93, "along c": "over 50"}, "hole_density_of_states_mass_mₑ": 1.8, "effective_density_of_valence_states_at_300_K_per_cm3": 6.1e+19, "valence_top_at": "Γ", "distance_to_the_next_valence_band_eV": 0.0}, "ground_state": {"method": "r²SCAN", "program": "dft", "energy_above_hull_meV_per_atom": 23, "magnetic_order": "none"}, "notes_on_the_results": {"notes": ["Holes, whose edge lies at Γ: 0.93 mₑ in the ab plane and 4500 along c, with a harmonic mean of 1.39. Their density-of-states mass, with all bands and valleys, is 1.82 mₑ. Two bands meet at the edge."]}, "run_times": {"this_property": ["r²SCAN single point with band energies, 2 runs (20 atoms, 36 k-points): 16 s (bands at 1 k-point) and 25 s (bands at 19 k-points) on 4 vCPUs (AMD EPYC).", "r²SCAN single point with band energies, 5 runs (20 atoms, 36 k-points): from 12 s (bands at 27 k-points) to 46 s (bands at 320 k-points) on 16 vCPUs (AMD EPYC), summing to 2.2 min.", "BoltzTraP2, band interpolation and Boltzmann transport (20 atoms, 9 bands, 113 irreducible k-points): 6 s on 4 vCPUs (Intel Xeon).", "Together these used 39 vCPU-minutes."]}}